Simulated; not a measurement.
{"material": "amorphous Sc₀.₇Ga₀.₃O₁.₅ on Si", "family": "amorphous insulators on silicon, germanium and other cubic channels", "design": {"channel": "Si", "host": "Sc", "guest": "Ga", "share": 0.3, "nitrogen": 0}, "what": "one cell of amorphous Sc₀.₇Ga₀.₃O₁.₅", "formula": "Ga13Sc31O66", "method": "Quenched from the melt with the learned potential PET-MAD, which also gave the vibrations, and relaxed with its cell in r²SCAN (our DFT code). The gap with vibrations is from one snapshot, so its difference from the gap at rest is noisy. A gap is at Γ. It passes over one filled level for every 20 anions, and up to as many empty ones that are spread over fewer than ten atoms. Our DFT code is version 0.2.0, and VASP is version 6.6.1, in our patched build r10. PET-MAD gives forces in two ways, as the gradient of its energy and by a quicker direct prediction, which needn't agree with it. This cell was quenched with the gradient, and the glasses in the method's own check against measurements with the direct forces. The optical permittivity is from r²SCAN in VASP.", "check_against_measurements": {"summary": "This method failed its check, against internal photoemission from one group on 12 channels and photoemission from seven groups on silicon. Between channels, a change in the insulator's conduction edge over the channel's valence edge was 0.68 eV off (root mean square), where 0.5 was allowed and predicting no change gives 0.70. A change of insulator was 0.69 eV off for electrons, against 0.64, and 0.87 for holes, against 0.92. Without silica, both were about twice as far off as predicting no change. Against internal photoemission, the conduction edges of insulators other than silica lay 0.5 eV too low on silicon, on average, and 0.5 eV too high on germanium. Barriers for holes were 0.7 eV too high on average, and Al₂O₃'s and HfO₂'s on silicon 0.9 to 2.3 eV too high. Nine of the alloy channels weren't compared, SiGe among them. The channel's gap, which the barrier for electrons subtracts, is unchecked, as are the density, the permittivity and the bonds.", "properties": {}}, "caveats": ["By our own rule, a cell is partly crystallised if its cations' strongest Bragg peak is over half a perfect crystal's. Glassy ones have 0.15 to 0.4 of it, and some lie between.", "The hybrid's gaps of these glasses can miss those of real films by about 2 eV either way. Silica's is 9.9 eV against a measured 8.9 (Afanas'ev and Stesmans, 2000)."], "quench_ps": 15.0, "partly_crystallised": false, "density_g_cm3": 4.111, "optical_permittivity_zz": 4.047, "gap_ev": {"r2scan": 3.975, "hse06": 5.093, "dielectric_dependent_pbe0": 5.814, "dielectric_dependent_pbe0_with_vibrations": 5.478}, "cations": {"Ga": {"anions_around": 4.615, "median_bond_angstrom": 1.889}, "Sc": {"anions_around": 5.903, "median_bond_angstrom": 2.111}}, "largest_force_left_ev_angstrom": 0.053, "structure_from_learned_potential": {"lattice_angstrom": [[11.075, 0.0, 0.0], [0.0, 11.075, 0.0], [0.0, 0.0, 11.075]], "sites_fractional": [["Ga", 0.2166, 0.2501, 0.4276], ["O", 0.8414, 0.8402, 0.5985], ["O", 0.3877, 0.9603, 0.5159], ["Sc", 0.1618, 0.7899, 0.9224], ["O", 0.4701, 0.9671, 0.1277], ["Sc", 0.7776, 0.012, 0.6327], ["O", 0.224, 0.9955, 0.1376], ["O", 0.3519, 0.2425, 0.5165], ["Sc", 0.9004, 0.8484, 0.4205], ["O", 0.1051, 0.6418, 0.827], ["O", 0.7862, 0.5278, 0.9457], ["O", 0.6324, 0.0065, 0.521], ["O", 0.1728, 0.1034, 0.3572], ["Sc", 0.8377, 0.4143, 0.0808], ["O", 0.0621, 0.879, 0.5099], ["Sc", 0.3443, 0.9931, 0.7085], ["Sc", 0.4214, 0.3491, 0.9882], ["Sc", 0.2567, 0.6168, 0.7209], ["Sc", 0.6529, 0.3922, 0.3069], ["O", 0.5367, 0.3855, 0.6315], ["Sc", 0.6554, 0.6401, 0.0328], ["O", 0.7197, 0.9142, 0.7786], ["O", 0.867, 0.3684, 0.6506], ["Sc", 0.587, 0.4995, 0.8032], ["O", 0.3561, 0.657, 0.4698], ["Sc", 0.4675, 0.7682, 0.7949], ["O", 0.7199, 0.1848, 0.7121], ["Ga", 0.9416, 0.1522, 0.0305], ["O", 0.0967, 0.609, 0.3033], ["Sc", 0.3733, 0.3219, 0.681], ["O", 0.3272, 0.7103, 0.905], ["O", 0.739, 0.8185, 0.2865], ["Sc", 0.8911, 0.2413, 0.7813], ["Sc", 0.7288, 0.7336, 0.7093], ["Sc", 0.5207, 0.563, 0.5484], ["O", 0.4776, 0.8505, 0.3197], ["Ga", 0.7375, 0.6507, 0.3292], ["Ga", 0.1138, 0.1033, 0.1999], ["O", 0.5635, 0.7595, 0.6334], ["O", 0.3426, 0.5715, 0.2325], ["O", 0.4345, 0.5705, 0.7264], ["O", 0.2423, 0.8288, 0.3292], ["Ga", 0.8578, 0.5371, 0.5522], ["O", 0.2695, 0.4496, 0.0426], ["O", 0.9423, 0.0869, 0.6848], ["Sc", 0.1436, 0.3207, 0.9409], ["Ga", 0.3902, 0.4122, 0.278], ["O", 0.1694, 0.6996, 0.0888], ["O", 0.687, 0.5538, 0.65], ["O", 0.4515, 0.1222, 0.3119], ["Ga", 0.0653, 0.3838, 0.628], ["Ga", 0.7152, 0.9626, 0.9332], ["O", 0.2291, 0.3845, 0.3263], ["Sc", 0.9563, 0.5392, 0.859], ["O", 0.016, 0.4899, 0.5116], ["O", 0.011, 0.4708, 0.0392], ["Ga", 0.5831, 0.1719, 0.8134], ["O", 0.2938, 0.3114, 0.8473], ["O", 0.8596, 0.6684, 0.439], ["O", 0.5029, 0.3379, 0.1758], ["O", 0.3119, 0.8036, 0.6892], ["Sc", 0.3427, 0.9783, 0.2825], ["Sc", 0.7012, 0.3351, 0.5785], ["O", 0.4001, 0.1761, 0.0318], ["O", 0.1786, 0.0443, 0.6578], ["O", 0.5105, 0.5245, 0.9842], ["Sc", 0.5411, 0.1424, 0.1476], ["O", 0.9795, 0.8432, 0.2451], ["Sc", 0.3724, 0.6196, 0.0533], ["Ga", 0.5921, 0.864, 0.1881], ["O", 0.2205, 0.9659, 0.881], ["O", 0.7501, 0.4563, 0.4436], ["O", 0.2312, 0.4479, 0.6237], ["O", 0.8493, 0.2751, 0.962], ["O", 0.0432, 0.1611, 0.8851], ["Sc", 0.1782, 0.5481, 0.454], ["O", 0.4976, 0.4502, 0.3952], ["Ga", 0.079, 0.024, 0.7949], ["Ga", 0.4394, 0.6818, 0.3175], ["O", 0.4598, 0.1444, 0.7002], ["Sc", 0.844, 0.9245, 0.1568], ["O", 0.7759, 0.2951, 0.2112], ["Sc", 0.7903, 0.1451, 0.3185], ["O", 0.0843, 0.2499, 0.5303], ["O", 0.025, 0.8652, 0.8119], ["O", 0.0915, 0.2357, 0.1008], ["O", 0.942, 0.088, 0.1975], ["Sc", 0.0475, 0.0682, 0.5292], ["O", 0.5506, 0.3286, 0.8618], ["O", 0.8785, 0.0393, 0.4454], ["Sc", 0.1435, 0.5127, 0.1589], ["O", 0.6598, 0.2336, 0.4271], ["O", 0.695, 0.0382, 0.2112], ["O", 0.5893, 0.6693, 0.4066], ["O", 0.4533, 0.938, 0.849], ["Sc", 0.4977, 0.1336, 0.4862], ["O", 0.6246, 0.6867, 0.857], ["O", 0.0385, 0.3858, 0.7973], ["Ga", 0.1226, 0.7634, 0.2387], ["O", 0.8952, 0.6287, 0.706], ["O", 0.8713, 0.0012, 0.991], ["Sc", 0.2477, 0.8191, 0.5132], ["O", 0.5177, 0.7072, 0.1447], ["O", 0.7035, 0.8364, 0.0507], ["O", 0.1483, 0.6768, 0.5823], ["Sc", 0.0081, 0.768, 0.6647], ["O", 0.6241, 0.0988, 0.9578], ["Sc", 0.3554, 0.01, 0.9933], ["Sc", 0.5475, 0.858, 0.4879], ["O", 0.7293, 0.5467, 0.1951]]}, "structure_after_r2scan": {"lattice_angstrom": [[10.978, 0.019, 0.086], [0.019, 11.203, -0.019], [0.086, -0.019, 11.023]], "sites_fractional": [["Ga", 0.216, 0.2511, 0.4282], ["O", 0.8423, 0.8406, 0.5975], ["O", 0.3898, 0.9583, 0.517], ["Sc", 0.1644, 0.7906, 0.9199], ["O", 0.4707, 0.9686, 0.1264], ["Sc", 0.7776, 0.0115, 0.6325], ["O", 0.225, 0.9977, 0.1381], ["O", 0.3507, 0.2385, 0.5177], ["Sc", 0.9012, 0.848, 0.4193], ["O", 0.1053, 0.6424, 0.8288], ["O", 0.7823, 0.5242, 0.9428], ["O", 0.6345, 0.0056, 0.5183], ["O", 0.1731, 0.105, 0.3579], ["Sc", 0.8323, 0.4114, 0.0786], ["O", 0.0643, 0.878, 0.508], ["Sc", 0.3448, 0.9913, 0.7088], ["Sc", 0.4225, 0.3504, 0.991], ["Sc", 0.2565, 0.6154, 0.7195], ["Sc", 0.6521, 0.3906, 0.3101], ["O", 0.5384, 0.3869, 0.6363], ["Sc", 0.6543, 0.6402, 0.0314], ["O", 0.7191, 0.9132, 0.7779], ["O", 0.8666, 0.3663, 0.6537], ["Sc", 0.5887, 0.4993, 0.8038], ["O", 0.3568, 0.658, 0.4719], ["Sc", 0.4673, 0.768, 0.7939], ["O", 0.72, 0.1823, 0.7122], ["Ga", 0.9425, 0.1523, 0.0303], ["O", 0.0965, 0.6125, 0.3057], ["Sc", 0.3721, 0.3206, 0.6799], ["O", 0.3288, 0.7092, 0.9055], ["O", 0.7402, 0.8183, 0.2844], ["Sc", 0.8912, 0.2387, 0.7813], ["Sc", 0.7295, 0.7348, 0.7082], ["Sc", 0.5213, 0.5635, 0.5479], ["O", 0.4803, 0.8525, 0.3193], ["Ga", 0.7382, 0.6527, 0.3247], ["Ga", 0.114, 0.1056, 0.2003], ["O", 0.5647, 0.7597, 0.6311], ["O", 0.3424, 0.5718, 0.2352], ["O", 0.4363, 0.5741, 0.726], ["O", 0.2488, 0.8244, 0.3262], ["Ga", 0.8532, 0.5391, 0.5515], ["O", 0.2676, 0.4506, 0.046], ["O", 0.9422, 0.0839, 0.6857], ["Sc", 0.1422, 0.3235, 0.9419], ["Ga", 0.389, 0.4152, 0.2798], ["O", 0.1693, 0.6985, 0.0878], ["O", 0.6884, 0.5571, 0.6475], ["O", 0.4515, 0.1204, 0.3115], ["Ga", 0.061, 0.3844, 0.6273], ["Ga", 0.715, 0.9632, 0.9321], ["O", 0.2276, 0.3859, 0.3301], ["Sc", 0.9558, 0.5394, 0.8582], ["O", 0.0135, 0.4913, 0.5126], ["O", 0.0068, 0.4708, 0.0401], ["Ga", 0.5817, 0.1732, 0.816], ["O", 0.296, 0.3176, 0.8489], ["O", 0.8564, 0.6691, 0.4387], ["O", 0.5014, 0.338, 0.1776], ["O", 0.3087, 0.8031, 0.6914], ["Sc", 0.3434, 0.9783, 0.2812], ["Sc", 0.7021, 0.3306, 0.5794], ["O", 0.4012, 0.1779, 0.0314], ["O", 0.179, 0.0414, 0.6568], ["O", 0.5103, 0.5251, 0.9848], ["Sc", 0.5424, 0.1438, 0.1464], ["O", 0.9825, 0.8454, 0.2429], ["Sc", 0.3702, 0.6192, 0.0537], ["Ga", 0.5927, 0.8652, 0.1856], ["O", 0.2211, 0.9672, 0.8814], ["O", 0.7513, 0.4509, 0.4453], ["O", 0.2308, 0.448, 0.6222], ["O", 0.8497, 0.2734, 0.9618], ["O", 0.0453, 0.1621, 0.8835], ["Sc", 0.1782, 0.5481, 0.454], ["O", 0.495, 0.4476, 0.3997], ["Ga", 0.0784, 0.0229, 0.796], ["Ga", 0.4369, 0.6861, 0.3165], ["O", 0.4579, 0.146, 0.7039], ["Sc", 0.8456, 0.9252, 0.1545], ["O", 0.7712, 0.2911, 0.2099], ["Sc", 0.7893, 0.1423, 0.3187], ["O", 0.0826, 0.2493, 0.5331], ["O", 0.026, 0.8652, 0.8123], ["O", 0.0907, 0.2365, 0.1016], ["O", 0.9417, 0.0876, 0.1972], ["Sc", 0.0501, 0.0665, 0.5281], ["O", 0.5582, 0.329, 0.8674], ["O", 0.8799, 0.0372, 0.445], ["Sc", 0.1386, 0.5157, 0.1589], ["O", 0.6583, 0.2321, 0.4285], ["O", 0.6949, 0.0362, 0.2115], ["O", 0.5882, 0.6675, 0.4028], ["O", 0.4548, 0.9369, 0.8475], ["Sc", 0.4973, 0.1296, 0.4849], ["O", 0.6249, 0.6867, 0.8568], ["O", 0.0389, 0.3873, 0.7982], ["Ga", 0.125, 0.7636, 0.2389], ["O", 0.8952, 0.6308, 0.7074], ["O", 0.8711, 0.0042, 0.9891], ["Sc", 0.249, 0.8173, 0.5139], ["O", 0.5148, 0.7101, 0.142], ["O", 0.7057, 0.8375, 0.0485], ["O", 0.1478, 0.6764, 0.582], ["Sc", 0.0082, 0.7689, 0.6645], ["O", 0.6233, 0.0981, 0.9587], ["Sc", 0.3573, 0.013, 0.9926], ["Sc", 0.5513, 0.8574, 0.4862], ["O", 0.7279, 0.5449, 0.1947]]}, "run_times": ["r²SCAN and HSE06 on the channel's crystal in our DFT code (8 atoms): 26 s on 16 vCPUs (Intel Xeon).", "melt and quench of the insulator on the channel with PET-MAD, 10 runs (229 atoms): 503 to 1,464 s each on 16 vCPUs (AMD EPYC, Intel Xeon).", "r²SCAN relaxation of the stack in our DFT code, 10 runs (229 atoms): 102 to 337 s each on 16 vCPUs (AMD EPYC, Intel Xeon).", "melt, quench and vibrations of the glass with PET-MAD, on its energy's gradient, 6 runs (110 atoms): 4,168 to 4,472 s each on 4 vCPUs (AMD EPYC).", "r²SCAN relaxation of the glass in our DFT code, 6 runs (110 atoms): 102 to 1,292 s each on 16 vCPUs (AMD EPYC, Intel Xeon).", "levels of the glass in our DFT code, once with HSE06 and twice with dielectric-dependent PBE0, 6 runs (110 atoms): 238 to 646 s each on 16 vCPUs (AMD EPYC, Intel Xeon)."]}